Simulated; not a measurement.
{"fragment": "SiHF3", "formula": "SiHF3", "face": "Ir(211)", "about": "Part of a network of reactions for the thermal atomic layer deposition of Ir on itself. The slab was cut from the crystal at rev-vdW-DF2's lattice (a = 3.859 Å), and is 8.5 Å thick, with its lowest 50% of atoms held. It has (111) terraces three atoms wide, between (100) steps. In rev-vdW-DF2's tests of this slab with Cl, CO and an adatom, a finer k-mesh than the energies' moved an energy of adsorption by up to 0.008 eV (0.4%), a wider cell (where the site was the same) by 0.009 eV (0.5%), and more held layers by 0.02 eV (1.2%), where the percentages are of those energies' mean size.", "method": "Plane-wave PAW DFT. rev-vdW-DF2 made the structures and vibrations, from starts that learned potentials proposed, and r²SCAN+rVV10, optB88-vdW and RPBE are single points on those structures. optB88-vdW is close kin to rev-vdW-DF2, so their agreement shows little, and RPBE has no dispersion, so it binds large fragments too weakly. A star marks what is adsorbed. Each fragment is alone in its cell on a clean face, where a film that grows is crowded and rough. Energies are electronic, with no zero-point energy unless they say so. The slab is Ir72, with its lowest 36 atoms held, in a cell of 1.09 nm² by 27.5 Å, with a dipole correction. Its k-mesh is 2×2 shifted for structures and 3×3 shifted for energies, which are extrapolated from a Gaussian smearing of 0.2 eV. Each energy had a search for lower electronic states. rev-vdW-DF2's also tested for a magnet, and the other methods have spin only where it found one. Free molecules and solids were relaxed in rev-vdW-DF2 too, in cells and meshes of their own, and each method has one cutoff for them and the slab. Atoms count as bonded within 1.22 times the sum of their covalent radii plus 0.1 Å, and hollows of different stacking aren't told apart. Wavenumbers are with the slab held still, so by the reduced mass the stretch of a bond to one of its atoms is too low, by up to about half where that atom is much the lighter.", "search": "The learned potential PET-MAD relaxed 112 starts, which were made by bringing the free molecule down onto the face, so a form that lies behind a barrier isn't among them. It then tried 64 changes to the lowest. Another learned potential relaxed 144 more starts. DFT relaxed 5 of the proposed structures.", "known_errors": ["Against 9 binding energies of H, O and small molecules on Ru, Rh and Ir, derived from measurements, the mean absolute error was 0.33 eV (29% of the mean size) in rev-vdW-DF2, 0.49 (43%) in r²SCAN+rVV10, 0.33 (29%) in optB88-vdW and 0.29 (25%) in RPBE. In rev-vdW-DF2, all of them were too strong. RPBE's error is mostly that of NH₃ and two alkanes, which it binds too weakly or not at all. In rev-vdW-DF2, 7 differences between them of over 0.2 eV (0.61 on average) were 25% off, and 100% had the right sign. So rev-vdW-DF2 missed our pass mark (0.2 eV and 25%, with differences under 50% off and 85% right in sign). Trends between faces are barely tested. No measured case had a halogen, a precursor or a large ligand, or was on Mo or a compound.", "A random 75 early fragments were searched again, about three times as hard and from another seed. In rev-vdW-DF2 that found a state over 0.1 eV lower (3% of a mean formation energy) in 6 of them, by at most 0.8 eV. The larger ones among them had had about 50 to 65 starts on PET-MAD, where later ones have 112."], "first_starts_that_became_something_else_on_PET-MAD": {"SiF3* + H*": 47}, "adsorption_energy_eV": {"reaction": "SiHF3(g) → SiHF3*", "rev-vdW-DF2": -0.26, "r²SCAN+rVV10": -0.39, "optB88-vdW": -0.34, "RPBE": 0.15, "range": "0.54 eV, 189% of their mean size (0.13 eV without RPBE)", "signs": "differ, but only by RPBE's"}, "formation_energy_eV": {"reaction": "3 HF(g) + SiH4(g) → SiHF3* + 3 H2(g)", "rev-vdW-DF2": -4.17, "r²SCAN+rVV10": -4.55, "optB88-vdW": -4.41, "RPBE": -3.37, "range": "1.18 eV, 29% of their mean size (0.38 eV without RPBE)", "signs": "agree"}, "desorption": {"about": "Whole, by detailed balance with an ideal gas, assuming that every collision sticks with no barrier, on 15 sites a nm². It may react sooner. The adsorbate's atoms vibrate harmonically on a rigid slab, with imaginary modes and those under 50 cm⁻¹ raised to that, which understates the entropy of what is loosely bound.", "°C": [200, 300, 400], "rev-vdW-DF2_zero_point_change_on_adsorbing_eV": 0.01, "free_energy_of_adsorption_at_10_Pa_eV": {"rev-vdW-DF2": [0.83, 1.04, 1.25], "r²SCAN+rVV10": [0.7, 0.91, 1.12], "optB88-vdW": [0.75, 0.96, 1.17]}, "log10_rate_constant_per_s": {"rev-vdW-DF2": [12.8, 13.1, 13.2], "r²SCAN+rVV10": [11.4, 11.9, 12.3], "optB88-vdW": [11.9, 12.4, 12.6], "range": [1.4, 1.2, 0.9]}, "unbound_at_this_structure_or_too_weakly_bound_for_a_rate_in": ["RPBE"]}, "in_rev-vdW-DF2": {"bonded": "no bond to the slab", "bonds_to_the_slab_Å": "none, and the nearest contact is 3.02 Å", "own_bonds_Å": {"F1–Si2": 1.58, "Si2–H3": 1.47, "Si2–F4": 1.59, "Si2–F5": 1.59}, "bader_charge_e": -0.04, "bader_charges_e": {"F1": -0.84, "Si2": 3.15, "H3": -0.64, "F4": -0.86, "F5": -0.85}, "work_function_eV": {"clean": 5.53, "with_it": 5.64}, "largest_move_of_a_slab_atom_Å": 0.01, "wavenumbers_cm-1": "11 20 24 39 46 46 285 291 395 787 792 801 919 948 2278", "poses_and_their_eV_above_it_on_the_structures_mesh": [["no bond to the slab", 0.0], ["no bond to the slab", 0.03]], "structure_Å": "F1 0.00 0.00 4.50; Si2 -0.35 -0.10 2.96; H3 0.84 -0.44 2.17; F4 -1.48 -1.22 2.80; F5 -0.98 1.28 2.50"}, "run_times": ["a search for a fragment's poses with the learned potential PET-MAD (77 atoms): 428 s on 16 vCPUs (AMD EPYC).", "relaxations with a learned potential, and not DFT (77 atoms): 18 s on one shared H100.", "rev-vdW-DF2 relaxation of a slab, 6 runs (72 to 77 atoms): 37 to 704 s each on 16 vCPUs (AMD EPYC, Intel Xeon).", "rev-vdW-DF2 single point on a slab, with a search for lower electronic states, 3 runs (72 to 77 atoms): 43 to 792 s each on 16 vCPUs (AMD EPYC).", "r²SCAN+rVV10 single point on a slab, with a search for lower electronic states, 2 runs (72 to 77 atoms): 302 to 324 s each on 16 vCPUs (AMD EPYC, Intel Xeon).", "optB88-vdW single point on a slab, with a search for lower electronic states, 2 runs (72 to 77 atoms): 55 to 76 s each on 16 vCPUs (AMD EPYC).", "RPBE single point on a slab, with a search for lower electronic states, 2 runs (72 to 77 atoms): 53 to 127 s each on 16 vCPUs (AMD EPYC, Intel Xeon).", "rev-vdW-DF2 force constants of an adsorbate by finite differences in the DFT code (77 atoms): 1,286 s on 16 vCPUs (Intel Xeon)."]}